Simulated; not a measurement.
{"formula": "Ni2MnF6", "space_group": "P-31m", "property": "effective masses", "method": {"name": "r²SCAN+U without spin–orbit coupling or phonons, as the bare bands' conductivity masses, averaged over each edge's carriers at 300 K", "program": "The DFT code and BoltzTraP2 26.3.1"}, "notes": ["A carrier's mass is the harmonic mean over directions.", "The distance to the next band is the least at one k-point, among the states within 0.1 eV of the edge.", "A density-of-states mass is that of one band with both spins which would hold as many carriers.", "The moments are held in their order, which a real crystal may have lost at 300 K. Another order, even of nearly the same energy, can halve or double a heavy mass.", "These masses can depend strongly on the U, and with the same U two codes differed by a quarter in one of our tests. Real carriers in such a crystal may hop as small polarons, which are left out.", "Coordinates of k are in the reciprocal axes of the conventional cell.", "The remaining notes are on the crystal's structure and ground state.", "In our tests on five chlorides and bromides, the gap in r²SCAN with a U was up to 1.5 eV too narrow. We have tested no fluoride, whose gap may be several eV too narrow.", "r²SCAN+U can choose the wrong magnetic order, or give one to a crystal that really has none."], "caution": "Some of these results are doubtful; see the notes after them.", "values": {"electron_mass_mₑ": 4.6, "electron_masses_by_direction_mₑ": {"in the ab plane": 5.6, "along c": 3.4}, "electron_density_of_states_mass_mₑ": 4.5, "effective_density_of_conduction_states_at_300_K_per_cm3": 2.4e+20, "conduction_bottom_at": "near k = (0.66, −0.33, 0.34)", "distance_to_the_next_conduction_band_of_its_spin_eV": 0.15, "distance_to_the_conduction_bottom_of_the_other_spin_eV": 0.49, "hole_mass_mₑ": 6.3, "hole_masses_by_direction_mₑ": {"in the ab plane": 9.2, "along c": 3.9}, "hole_density_of_states_mass_mₑ": 10, "effective_density_of_valence_states_at_300_K_per_cm3": 7.9e+20, "valence_top_at": "L", "distance_to_the_next_valence_band_of_its_spin_eV": 0.0, "distance_to_the_valence_top_of_the_other_spin_eV": 1.32}, "structure": {"cell": {"a": 5.129, "c": 4.606}, "sites": [["Ni", "2c", "1/3", "2/3", 0], ["Mn", "1b", 0, 0, 0.5], ["F", "6k", 0.3416, 0, 0.2353]], "relaxed_in": "r²SCAN+U (U = 2.4 eV on Ni and 1.7 eV on Mn)", "starting_structure": "a calculated one from the Alexandria database"}, "ground_state": {"method": "r²SCAN+U", "program": "dft", "energy_above_hull_meV_per_atom": 7, "magnetic_order": "ferrimagnetic"}, "notes_on_the_results": {"on_the_method": {"known_error": "We have no test on magnets or on bands as narrow as its electrons' and holes', whose masses depend strongly on the functional and the U, and whose real carriers often hop as small polarons."}}, "run_times": {"this_property": ["r²SCAN+U single point with band energies, 5 runs (9 atoms, 8×8×8 k-mesh, spin-polarised): from 9 s (bands at 95 k-points) to 20 s (bands at 320 k-points) on 16 vCPUs (AMD EPYC), summing to 66 s.", "r²SCAN+U single point with band energies (9 atoms, 8×8×8 k-mesh, bands at 1 k-point, spin-polarised): 14 s on 4 vCPUs (AMD EPYC).", "BoltzTraP2, band interpolation and Boltzmann transport (9 atoms, 8 bands, 404 irreducible k-points): 11 s on 4 vCPUs (AMD EPYC).", "Together these used 19 vCPU-minutes."]}}